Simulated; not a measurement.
{"formula": "Y3Ge6N11", "space_group": "P4bm", "property": "orbital make-up of the electronic states", "method": {"name": "r²SCAN, with Löwdin's projections of the states", "program": "our DFT code", "known_error": "In our tests on 61 crystals, our DFT code and VASP agreed within 0.05 eV on a centre and 1 point on a share nine times in ten, but another choice of orbitals often changes a share by 10 to 60% of itself, and typically moves a centre by 0.1 eV, or by 0.3 for an early metal's d and 0.7 for a metal's p."}, "notes": ["Our DFT code projects the states on free atoms' orbitals, made orthogonal by Löwdin's method, and our own script averages over energy, so counts and shares are approximate.", "A shell's centre is the mean energy of the middle 80% of its filled states, over all its element's atoms, and its marks are the means around their 10% and 90% points. Its count includes its share of the bonds, so a formally empty shell has one too.", "What a shell has below the lowest energy that is counted, as in the 2s bands of N, O and F, is left out, so its count can be short.", "Energies are from the valence-band top, and states are counted down to −12 eV, or −17 for Ge 4s. A shell may have gaps between its marks, so its centre is a mean and needn't be a level. Weight in a distant band can pull a mark far out, and the centre too.", "The shares of the highest filled and the lowest empty state are means over any states that are degenerate with them. Those within 0.3 eV can differ, since a flatter band nearby can outweigh that state.", "The rest of the states lies in shells that aren't named, such as most elements' outer s, or in no orbital, as between the atoms. At the lowest empty state it is so large that the named shells are a poor description. Most metals' empty p shells aren't projected on, so their neighbours' counts and shares take in part of that weight.", "The d shell of Y is wide enough to take in part of the neighbours' states, so its weight in the filled states can be too high.", "The remaining notes are on the crystal's structure and ground state.", "The gap in r²SCAN is typically 20 to 30% too narrow, by our tests."], "values": {"filled_shells": {"Y 4d": {"electrons_per_atom": 1.2, "centre_eV": -2.29, "lower_mark_eV": -5.2, "upper_mark_eV": -0.7}, "Ge 4s": {"electrons_per_atom": 0.9, "centre_eV": -10.55, "lower_mark_eV": -16.5, "upper_mark_eV": -5.0}, "Ge 4p": {"electrons_per_atom": 1.2, "centre_eV": -4.19, "lower_mark_eV": -6.8, "upper_mark_eV": -2.1}, "N 2p": {"electrons_per_atom": 4.3, "centre_eV": -2.53, "lower_mark_eV": -6.4, "upper_mark_eV": -0.5}}, "shares_within_0.3_eV_of_the_valence_band_top_percent": {"N 2p": 92, "Y 4d": 4, "Ge 4p": 1, "the rest": 3}, "shares_within_0.3_eV_of_the_conduction_band_bottom_percent": {"Y 4d": 48, "N 2p": 12, "Ge 4p": 12, "Ge 4s": 5, "the rest": 22}, "shares_of_the_highest_filled_state_percent": {"N 2p": 94, "Y 4d": 3, "Ge 4p": 1, "the rest": 2}, "shares_of_the_lowest_empty_state_percent": {"Y 4d": 21, "N 2p": 12, "Ge 4s": 10, "Ge 4p": 3, "the rest": 54}}, "structure": {"cell": {"a": 10.261, "c": 5.107}, "sites": [["Y", "2a", 0, 0, 0], ["Y", "4c", 0.1824, 0.6824, 0.0075], ["Ge", "4c", 0.379, 0.879, 0.0792], ["Ge", "8d", 0.0799, 0.2071, 0.5624], ["N", "2b", 0.5, 0, 0.1345], ["N", "4c", 0.3506, 0.8506, 0.726], ["N", "8d", 0.0795, 0.8165, 0.7082], ["N", "8d", 0.0857, 0.2123, 0.2026]], "relaxed_in": "r²SCAN", "starting_structure": "a calculated one from the Materials Project"}, "ground_state": {"method": "r²SCAN", "program": "our DFT code", "energy_above_hull_meV_per_atom": 34, "magnetic_order": "none"}, "run_times": {"this_property": ["Our DFT code, r²SCAN single point with density of states (40 atoms, 45 k-points, 396-point k-mesh for the density of states): 2.5 min on 16 vCPUs (AMD EPYC)."]}}